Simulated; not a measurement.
{"formula": "W(PO4)F", "space_group": "C2/c", "property": "lattice thermal conductivity", "of": {"temperature_K": 600}, "method": {"name": "the phonons' Boltzmann equation with three-phonon, four-phonon and isotope scattering but none by spins, and wave-like tunnelling between branches, on forces from r²SCAN+U", "program": "The DFT code, phono3py 4.13 and FourPhonon 1.3, with our own scripts for the force constants", "known_error": "In our test of r²SCAN near 300 K on 7 crystals with such strongly damped phonons, it was typically a factor of 1.4 from the measured value, and mostly too low. None of those was a metal or a magnet, or held hydrogen."}, "notes": ["The crystal is taken as perfectly ordered, and any mixing of its elements on one kind of site, as in a solid solution, would usually lower the conductivity, and greatly if their masses differ widely.", "The conductivity is a mean over directions, for the perfect lattice as it is at 0 K, whether or not that survives to this temperature.", "The force constants were fitted to the forces in 50 randomly displaced supercells, with Born charges found by perturbation theory with PBEsol+U, on the crystal as relaxed in that, with a U of 6.2 eV on W.", "The forces are those of the antiferromagnetic state that was calculated, at 0 K. Heat that the spins carry is left out, and so is their scattering of phonons. That scattering would lower the lattice's part, above all where the spins are disordered. In our test at 300 K, MnF₂, MnO and MnTe, and NiO and Fe₂O₃ with a U, came out at 0.7 to 1.4 times their measured conductivities, but Cr₂O₃ at 3.4 times.", "The strongest bonds set the cubic forces' share, which says little of a loosely held atom.", "The carriers' medians are weighted by the heat that each mode carries, and that of the free path needn't be the product of the other two. These medians follow whichever modes still carry the heat, so more scattering can raise them.", "Branches are counted from the lowest at each wavevector.", "The phonons' mesh has 490 wavevectors, and a listed mode's share of the heat is that of all its equivalent wavevectors together. The modes nearest Γ also stand for the longer waves that the mesh misses, so their shares, and those of the lowest frequencies, depend on the mesh. The four-phonon rates are sampled at random, so the lifetime and share of a mode that is scattered mostly that way can be far off.", "Tunnelling between branches is in the conductivity, and is left out of the shares of the heat and of the medians.", "An element's sites are numbered in the order in which the structure lists them.", "The heat capacity and the diffusivity too are the vibrations' alone.", "Wavevectors q are in the reciprocal axes of the conventional cell.", "The values leave out spin–orbit coupling.", "The remaining notes are on the crystal's structure and ground state.", "The gap in r²SCAN+U may be too narrow, but a U on Mo or W can also open a gap in a crystal that is really a metal.", "The magnetic orders were compared without spin–orbit coupling, which is strong on W, and can change which is lowest.", "r²SCAN+U can choose the wrong magnetic order, or give one to a crystal that really has none."], "caution": "Some of these results are doubtful; see the notes after them.", "structure": {"cell": {"a": 7.1, "b": 7.883, "c": 7.542, "beta": 116.7}, "sites": [["W", "4c", 0.25, 0.25, 0], ["P", "4e", 0, 0.0899, 0.25], ["O", "8f", 0.048, 0.203, 0.1107], ["O", "8f", 0.193, 0.0203, 0.875], ["F", "4e", 0, 0.6566, 0.25]], "relaxed_in": "r²SCAN+U (U = 3 eV on W)", "starting_structure": "a calculated one from the Alexandria database"}, "values": {"conductivity_W_per_m_K": 1.8, "conductivity_by_axis_W_per_m_K": {"a": 2.0, "b": 1.5, "c": 2.0}, "principal_conductivities_W_per_m_K": [1.5, 2.0, 2.1], "isotopically_pure_conductivity_W_per_m_K": 1.8, "conductivity_in_100_nm_grains_W_per_m_K": 1.7, "conductivity_by_axis_within_one_100_nm_grain_W_per_m_K": {"a": 1.8, "b": 1.4, "c": 1.9}, "frequency_below_which_heat_is_carried_in_100_nm_grains_cm-1": {"50%": 67, "90%": 321}, "percent_of_heat_by_the_lowest_three_branches_in_100_nm_grains": 64, "lattice_thermal_diffusivity_mm2_per_s": 0.68, "isochoric_heat_capacity_MJ_per_m3_K": 2.69, "heat_carriers": {"median_free_path_nm": 5.2, "median_speed_km_per_s": 2.4, "median_lifetime_ps": 2.4, "percent_of_heat_capacity_that_carries_half_the_heat": 1.9}, "frequency_below_which_heat_is_carried_cm-1": {"50%": 61, "90%": 306}, "percent_of_heat_by_frequency_cm-1": {"0 to 100": 72, "100 to 200": 12, "200 to 300": 5, "300 to 400": 4, "400 to 500": 0, "500 to 600": 4, "over 600": 3}, "percent_of_heat_by_branch": {"1": 20, "2": 27, "3": 21, "4": 5, "5": 3, "6": 3, "7 to 42": 22}, "modes_that_carry_the_most_heat": [{"branch": 3, "at": "q = (0, 0, 1/7)", "equivalent_wavevectors": 2, "frequency_cm-1": 30, "speed_km_per_s": 4.4, "lifetime_ps": 14, "percent_of_heat": 2.9}, {"branch": 2, "at": "q = (1/7, 0, 0)", "equivalent_wavevectors": 2, "frequency_cm-1": 24, "speed_km_per_s": 4.3, "lifetime_ps": 11, "percent_of_heat": 2.1}, {"branch": 3, "at": "q = (1/7, 0, 0)", "equivalent_wavevectors": 2, "frequency_cm-1": 31, "speed_km_per_s": 4.5, "lifetime_ps": 9.2, "percent_of_heat": 2.0}, {"branch": 3, "at": "q = (0, 1/5, 0)", "equivalent_wavevectors": 2, "frequency_cm-1": 38, "speed_km_per_s": 4.0, "lifetime_ps": 8.4, "percent_of_heat": 2.0}, {"branch": 1, "at": "q = (1/7, 0, −1/7)", "equivalent_wavevectors": 2, "frequency_cm-1": 15, "speed_km_per_s": 2.0, "lifetime_ps": 38, "percent_of_heat": 1.8}, {"branch": 2, "at": "q = (1/7, 1/5, 0)", "equivalent_wavevectors": 4, "frequency_cm-1": 32, "speed_km_per_s": 3.2, "lifetime_ps": 7.9, "percent_of_heat": 1.8}, {"branch": 2, "at": "q = (0, 0, 1/7)", "equivalent_wavevectors": 2, "frequency_cm-1": 23, "speed_km_per_s": 4.3, "lifetime_ps": 8.2, "percent_of_heat": 1.6}, {"branch": 2, "at": "q = (0, 1/5, 1/7)", "equivalent_wavevectors": 4, "frequency_cm-1": 37, "speed_km_per_s": 3.2, "lifetime_ps": 6.4, "percent_of_heat": 1.4}], "heat_capacity_weighted_anharmonic_linewidth_percent_of_frequency": 5.5, "that_linewidth_without_four_phonon_scattering_percent": 3.6, "cubic_forces_at_classical_thermal_displacements_percent_of_harmonic": 19, "four_phonon_percent_of_heat_carrying_phonons_scattering": 36, "tunnelling_percent_of_conductivity": 23}, "ground_state": {"method": "r²SCAN+U", "program": "dft", "energy_above_hull_meV_per_atom": 0, "magnetic_order": "antiferromagnetic"}, "notes_on_the_results": {"notes": ["The direction of the lowest principal value lies along b.", "The conductivity would be 56% higher without four-phonon scattering, and 3% lower in the relaxation-time approximation.", "Our own correction for the longest sound waves, which phono3py's mesh samples poorly, gives 9% of the conductivity.", "The grains' walls are taken to scatter every phonon. The conductivity in grains includes 0.43 W/(m K) of tunnelling, which was calculated again with the walls' scattering added to the modes' widths. The values by axis within one grain include tunnelling.", "Tunnelling isn't calculated again for the mean values without four-phonon scattering and with one isotope of each element, but is held at 0.43 W/(m K).", "By the fitted force constants, the lowest optical mode at Γ is 42 cm⁻¹, with 79% of its kinetic energy on O (49% on O1 and 29% on O2) and 12% on P; and the lowest mode of the waves that double the cell, at q = (1/2, 1/2, 0), is 40 cm⁻¹, with 53% of its kinetic energy on O (30% on O1 and 24% on O2) and 37% on W. Under 40 cm⁻¹ the fit can be off by tens of cm⁻¹, and can hide a weak instability. A mode can be low because its atoms are heavy, so these shares needn't show which atom is held most loosely.", "At 600 K its phonons are strongly damped. Heat then also shifts their frequencies, which is left out, and can change the value by a third or more.", "A separate calculation of its harmonic spectrum, by frozen waves, found no imaginary mode at its own wavevectors.", "The remaining notes are on the crystal's structure and ground state.", "The crystal's relaxation began in space group P-1 with 14 atoms in the primitive cell, and ended within 0.03 Å of the higher symmetry of space group C2/c.", "In rougher runs, whose k-points may differ, another magnetic order lies only 2.8 meV per W above the one that is given, and has a gap in r²SCAN+U that is about 0.3 eV narrower."]}, "run_times": {"this_property": ["Drawing of randomly displaced supercells: 2 s on 4 vCPUs (AMD EPYC).", "r²SCAN+U single point, 54 runs (spin-polarised): from 28 s (84 atoms, 4 k-points) to 2.4 min (140 atoms, 2×2×2 k-mesh) on 16 vCPUs, summing to 56 min.", "PBEsol+U single point, 2 runs (28 atoms, 24 k-points, spin-polarised): 8 to 9 s each on 16 vCPUs (AMD EPYC).", "PBEsol+U search for the lowest filling of the orbitals (28 atoms, 8 k-points, spin-polarised, light settings): 74 s on 4 vCPUs (AMD EPYC).", "PBEsol+U relaxation, 2 runs (28 atoms, spin-polarised): 20 s (24 k-points, 8 steps) and 27 s (120 k-points, 2 steps) on 16 vCPUs (AMD EPYC).", "PBEsol+U single point with band energies, 2 runs (28 atoms, 120 k-points, spin-polarised): 22 s (bands at 15 k-points) and 55 s (bands at 140 k-points) on 16 vCPUs (AMD EPYC).", "PBEsol+U DFPT permittivity and Born charges with their ground state (28 atoms, 24 k-points, further k-points of its own for the field's response, spin-polarised): 61 s on 16 vCPUs (AMD EPYC).", "phono3py and FourPhonon, phonon Boltzmann transport with three-phonon scattering and randomly sampled four-phonon processes, after a fit of force constants to given forces (14 atoms, 490 three-phonon q-points): 4.0 min on 16 vCPUs (AMD EPYC).", "Together these used 17 vCPU-hours."]}}